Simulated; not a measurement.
{"formula": "EuPt2Si2", "space_group": "P4/nmm", "property": "pair of antisites", "of": {"defect": "Pt and Si on each other's sites", "charge": 0}, "method": {"name": "r²SCAN supercell, relaxed in a fixed cell", "program": "dft", "known_error": "It wasn't checked against measurement; in our tests larger cells changed it by up to 0.52 eV, and may change it by more where the two atoms aren't neighbours or leave their sites."}, "notes": ["Two nearby atoms of unlike elements, from among Eu, Pt and Si, were exchanged in an antiferromagnetic supercell of 80 atoms that repeats every 12.0 Å, and all atoms were relaxed in the fixed cell.", "An element's sites are numbered in the order in which the structure lists them.", "The values leave out spin–orbit coupling.", "The remaining notes are on the crystal's structure and ground state.", "r²SCAN puts Eu's filled 4f levels too high, which narrows the gap of a compound of divalent Eu or closes it, and its volume can be 5% too small. It also binds trivalent Eu too weakly, by about 0.6 eV for each Eu atom beyond its usual error, in our test against measurement.", "r²SCAN can choose the wrong magnetic order in a metal."], "caution": "The crystal's structure or ground state is in some doubt; see the notes after the results.", "structure": {"origin_choice": 2, "cell": {"a": 4.241, "c": 9.887}, "sites": [["Eu", "2c", 0.25, 0.25, 0.2556], ["Pt", "2a", 0.75, 0.25, 0], ["Pt", "2c", 0.25, 0.25, 0.6232], ["Si", "2b", 0.75, 0.25, 0.5], ["Si", "2c", 0.25, 0.25, 0.8695]], "relaxed_in": "r²SCAN", "starting_structure": "a calculated one from the Open Quantum Materials Database"}, "values": {"energy_to_exchange_two_nearby_atoms_eV": 1.56}, "ground_state": {"method": "r²SCAN", "program": "dft", "energy_above_hull_meV_per_atom": 0, "magnetic_order": "antiferromagnetic"}, "notes_on_the_results": {"notes": ["The cheapest pair that stays exchanged is Pt1–Si2 (2.48 Å), whose exchange takes 1.56 eV.", "The mean distance to the atoms that were nearest to each site goes from 2.48 to 2.47 Å with Si on Pt1's site (1 Pt and 3 Si, which end at 2.35 to 2.54 Å) and from 2.47 to 2.70 Å with Pt on Si2's site (1 Si and 4 Pt, which end at 2.35 to 2.81 Å). The only distance that shortens by 0.4 Å or more, to under 3.6 Å, is Eu–Pt, from 3.82 to 3.35 Å.", "One Eu lies 6.8 Å away, about as far as the supercell reaches, yet its bond to one Si, which is 4.2 Å from the defect, goes from 3.25 to 3.14 Å. So the distortion may be that of the defect and its copies together, and a lone one's may differ. A learned potential (PET-OMat) gave DFT its first guesses, and found no other low minimum by pushing the atoms around this pair, leaving aside any in which it goes back. Also relaxed: Pt2–Si1 (2.45 Å), 0.10 eV higher; Pt2–Si2 (2.44 Å), 0.20 eV higher; Pt1–Si1 (4.94 Å), 0.91 eV higher; Eu–Pt1 (5.37 Å), 2.89 eV higher. Part of that comparison is only on the relaxation's coarser k-points. Eu–Pt1 (3.30 Å), Eu–Si1 (3.21 Å) and Eu–Pt2 (3.23 Å) don't count, since on relaxing one of the two atoms goes back to its own site. Further pairs were relaxed only with that potential, which puts Eu–Si2 (3.24 Å), Eu–Si1 (5.32 Å) and Eu–Pt2 (3.63 Å) higher, though it can misrank them.", "The remaining notes are on the crystal's structure and ground state.", "Spin–orbit coupling takes the ground state's density of states at the Fermi level from 0.68 to 0.96 per eV per atom. So large a change may come from a sharp peak, and is then unreliable."]}, "run_times": {"this_property": ["The learned potential PET-OMat, relaxations of a supercell with an antisite pair, 2 runs (80 atoms): 51 s (9 defect positions) and 99 s (2 defect positions) on 16 vCPUs.", "r²SCAN relaxation in a fixed cell, 10 runs (80 atoms, 16 k-points, spin-polarised): from 83 s (6 steps) to 12 min (19 steps) on 16 vCPUs (AMD EPYC), summing to 53 min.", "r²SCAN single point, 20 runs (spin-polarised): from 11 s (20 atoms, 64 k-points) to 2.5 min (80 atoms, 16 k-points) on 16 vCPUs (AMD EPYC), summing to 32 min.", "r²SCAN single point, 3 runs (80 atoms, 5×5×5 k-mesh, spin-polarised): 11 to 16 min each on 32 vCPUs (Intel Xeon), summing to 41 min.", "Together these used 45 vCPU-hours.", "Its runs, timed or not, include those on the perfect crystal."]}}